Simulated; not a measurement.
{"formula": "MgGa2", "space_group": "P6_3/mmc", "property": "surface energy and work function", "of": {"face": "(1 0 -1 2)", "termination": "Ga, with Ga at 0.54 Å and 2 Mg at 0.69 Å beneath it as cut"}, "method": {"name": "r²SCAN on a slab", "program": "dft", "known_error": "In our r²SCAN tests, work functions were 0.2 eV too low on average and up to 0.7 (37 faces of 16 crystals), and five elements' mean surface energies within 21% of measurement; compounds' are untested."}, "notes": ["The surface stress is rough: in our test on one face of a metal, it went from 0.8 to 1.9 N/m with the mesh and the thickness.", "The cut breaks 27.6 Mg–Ga (2.82 to 3.25 Å), 9.2 Ga–Ga (2.58 to 2.73 Å) and 4.6 Mg–Mg (3.47 Å) bonds per nm², for the two new faces together.", "The slab is bare and stoichiometric. A learned potential (PET-OMat) chose its cut and starting positions, from which r²SCAN relaxed it. A reconstruction may have been missed, and no other thickness was tried."], "structure": {"cell": {"a": 4.283, "c": 6.937}, "sites": [["Mg", "2b", 0, 0, 0.25], ["Ga", "4f", "1/3", "2/3", 0.0533]], "relaxed_in": "r²SCAN", "starting_structure": "a measured one from the Crystallography Open Database", "slab": {"atoms": 30, "thickness_A": 12.7, "surface_cell": {"a": 4.28, "b": 10.16, "gamma": 90.0}}}, "values": {"surface_energy_J_per_m2": 0.83, "work_function_eV": 3.97, "tensile_surface_stress_averaged_over_directions_N_per_m": 0.9, "outer_atoms_move_out_from_slab_middle_A": {"Ga": -0.45}}, "ground_state": {"method": "r²SCAN", "program": "dft", "energy_above_hull_meV_per_atom": 0, "magnetic_order": "none"}, "notes_on_the_results": {"notes": ["Another cut of this face gives 0.9 J/m²."]}, "run_times": {"this_property": ["The learned potential PET-OMat, first guess at the structure, which DFT may not use (6 atoms): 10 s on 4 vCPUs (AMD EPYC).", "The learned potential PET-OMat, screening and relaxations of candidate slabs, 3 runs (at most 112 atoms): from 31 s (1 face) to 9.3 min (12 faces) on 16 vCPUs, summing to 11 min.", "r²SCAN relaxation in a fixed cell, 6 runs (cell with vacuum): from 10 s (12 atoms, 81 k-points, 4 steps) to 57 s (30 atoms, 36 k-points, 7 steps) on 16 vCPUs (AMD EPYC), summing to 3.6 min.", "r²SCAN single point, 6 runs: from 18 s (12 atoms, 1,040 k-points) to 56 s (24 atoms, 104 k-points, cell with vacuum) on 16 vCPUs (AMD EPYC), summing to 3.4 min.", "r²SCAN single point, 4 runs: from 16 s (6 atoms, 1,690 k-points) to 80 s (6 atoms, 2,028 k-points) on 4 vCPUs (AMD EPYC), summing to 3.0 min.", "Together these used 4.9 vCPU-hours.", "These runs were for 6 cuts of its faces together."]}}